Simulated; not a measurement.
{"formula": "MnPdF6", "space_group": "R-3", "property": "effective masses", "method": {"name": "r²SCAN+U without spin–orbit coupling or phonons, as the bare bands' conductivity masses, averaged over each edge's carriers at 300 K", "program": "The DFT code and BoltzTraP2 26.3.1", "known_error": "We have no test on magnets or on bands as narrow as its electrons' and holes', whose masses depend strongly on the functional and the U, and whose real carriers often hop as small polarons."}, "notes": ["A carrier's mass is the harmonic mean over directions.", "The distance to the next band is the least at one k-point, among the states within 0.1 eV of the edge.", "The masses are averaged over magnetic domains.", "The moments are held in their order, which a real crystal may have lost at 300 K. Another order, even of nearly the same energy, can halve or double a heavy mass.", "These masses can depend strongly on the U, and with the same U two codes differed by a quarter in one of our tests. Real carriers in such a crystal may hop as small polarons, which are left out.", "The remaining notes are on the crystal's structure and ground state.", "r²SCAN+U can choose the wrong magnetic order, or give one to a crystal that really has none."], "caution": "Some of these results are doubtful; see the notes after them.", "values": {"electron_mass_mₑ": 7.2, "electron_masses_by_direction_mₑ": {"in the ab plane": 8.0, "along c": 5.9}, "electron_density_of_states_mass_mₑ": 13, "effective_density_of_conduction_states_at_300_K_per_cm3": 1.1e+21, "distance_to_the_next_conduction_band_of_its_spin_eV": 0.02, "hole_mass_mₑ": 8.5, "hole_masses_by_direction_mₑ": {"in the ab plane": 7.7, "along c": 11}, "hole_density_of_states_mass_mₑ": 12, "effective_density_of_valence_states_at_300_K_per_cm3": 1e+21, "distance_to_the_next_valence_band_of_its_spin_eV": 0.02}, "structure": {"cell": {"a": 4.992, "c": 13.768}, "sites": [["Mn", "3a", 0, 0, 0], ["Pd", "3b", 0, 0, 0.5], ["F", "18f", -0.0352, 0.3349, 0.2569]], "relaxed_in": "r²SCAN+U (U = 1.7 eV on Mn)", "starting_structure": "a calculated one, made by putting other elements into a structure from the Materials Project or the Crystallography Open Database and relaxing it with the learned potential PET-OMat"}, "ground_state": {"method": "r²SCAN+U", "program": "dft", "energy_above_hull_meV_per_atom": 0, "magnetic_order": "antiferromagnetic", "kind_of_order_is_decided_in_this_method": false}, "notes_on_the_results": {"notes": ["The gap of these bands, 1.84 eV, is well under HSE06's, 3.33, but HSE06 can overstate the gaps of such compounds, so either may be the nearer.", "The magnetic cell is twice as large as the crystal's primitive cell. That folds the bands, so the next band can be the same one, brought from another wavevector.", "The remaining notes are on the crystal's structure and ground state.", "In its magnetic order, a distortion shifts atoms by up to 0.02 Å, which is averaged out in the structure that is given.", "The crystal has moments on Pd, which has no U, and in our tests on such compounds the gap in r²SCAN+U was typically a third of HSE06's.", "The search for the ground state also went on from the structure and moments of another calculation of this crystal, which had ended lower than its usual starts, and whose times aren't counted here. That calculation began from its own structure, in space group R-3, which may have been a measured one."]}, "run_times": {"this_property": ["r²SCAN+U single point with band energies, 2 runs (16 atoms, 224 k-points, spin-polarised): 2.8 min (bands at 1 k-point) and 3.8 min (bands at 162 k-points) on 4 vCPUs (Intel Xeon).", "r²SCAN+U single point with band energies, 3 runs (16 atoms, 224 k-points, spin-polarised): from 48 s (bands at 320 k-points) to 2.1 min (bands at 292 k-points) on 16 vCPUs (Intel Xeon), summing to 4.3 min.", "BoltzTraP2, band interpolation and Boltzmann transport (16 atoms, 14 bands, 418 irreducible k-points): 10 s on 4 vCPUs (AMD EPYC).", "Together these used 96 vCPU-minutes."]}}